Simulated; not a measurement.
{"formula": "Mn2Ni3Rh3", "space_group": "Pmmm", "property": "magnetic ground state among collinear orders", "method": {"name": "r²SCAN", "program": "dft", "known_error": "On metals of V to Ni other than oxides and halides in our tests, it told rightly whether a magnet has a net moment or is an antiferromagnet in 82 of 96, made strong magnets' net moments 14% too large on average, and gave moments to 13 of 22 that have no magnetic order. Its competing phases and elements may have used any of our builds. Put on one zero, their energies agreed within 0.13 meV per atom in nine of ten, but about one magnetic run in fifty ended in another state."}, "notes": ["The moments are spins alone, and a site's is that within a sphere whose radius is about 0.4 of its atom's shortest bond.", "A label such as Ni1 counts that element's sites, in the structure's order.", "Plain r²SCAN's moments in the antiferromagnetic metals that we tested were about right where the measured ones are large, but 1 to 2 μB too high where those are about 2 μB or less. Plain r²SCAN also gives moments, small or large, to many metals that have no magnetic order."], "caution": "Some of these results are doubtful; see the notes after them.", "structure": {"cell": {"a": 3.723, "b": 3.729, "c": 7.242}, "sites": [["Mn", "2q", 0, 0, 0.2432], ["Ni", "1e", 0, 0.5, 0], ["Ni", "2t", 0.5, 0.5, 0.2466], ["Rh", "1b", 0.5, 0, 0], ["Rh", "1d", 0.5, 0, 0.5], ["Rh", "1g", 0, 0.5, 0.5]], "relaxed_in": "r²SCAN", "starting_structure": "a calculated one from the Alexandria database"}, "values": {"magnetic_order": "antiferromagnetic", "kind_of_order_is_decided_in_this_method": true, "net_moment_μB_per_formula_unit": 0.0, "site_moments_μB": {"Mn": [3.61, -3.61], "Ni1": [0.83, -0.83], "Ni2": [0.73, -0.73], "Rh1": [0.53, -0.53]}, "list_of_orders": [{"order": "the ground state's order (spins opposed in none of the Mn–Mn pairs at 3.52 Å, all at 3.66 Å, none at 3.73 Å and none at 3.74 Å)", "energy_meV_per_magnetic_atom": -23}, {"order": "spins opposed in none of the Mn–Mn pairs at 3.52 Å, none at 3.66 Å, half at 3.73 Å and none at 3.74 Å", "energy_meV_per_magnetic_atom": -5.9}, {"order": "parallel spins", "energy_meV_per_magnetic_atom": 0}, {"order": "spins opposed in none of the Mn–Mn pairs at 3.52 Å, none at 3.66 Å, none at 3.73 Å and all at 3.74 Å", "energy_meV_per_magnetic_atom": 8.1}, {"order": "spins opposed in all of the Mn–Mn pairs at 3.52 Å, none at 3.66 Å, all at 3.73 Å and none at 3.74 Å", "energy_meV_per_magnetic_atom": 8.7}]}, "ground_state": {"method": "r²SCAN", "program": "dft", "energy_above_hull_meV_per_atom": 37}, "notes_on_the_results": {"notes": ["By their coarse meshes of k-points, the list's energies can be several meV off.", "Spins are parallel out to 3.57 Å, and opposed in all of the Ni2–Ni2 pairs at 3.67 Å and in 1/5 of the Mn–Mn pairs at 3.72 Å. The spins form (001) layers 1.8 to 3.7 Å apart, three up and three down.", "This is the lowest state found from 18 collinear starts. The list's distances and energies, per Mn or Ni atom, are from rougher runs with fewer k-points, on the structure relaxed from parallel spins. With the two compared states relaxed and with the full k-points, this state lies 25 meV per Mn or Ni atom below parallel spins. The list leaves out further states, from +13.2 up."]}}